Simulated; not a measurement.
{"formula": "BeSO4", "space_group": "I-4", "property": "relaxed structure and ground state", "method": {"name": "r²SCAN", "program": "dft", "in_general": "The crystal is relaxed with density functional theory in a plane-wave PAW code, using r²SCAN, a meta-GGA functional, with spin. DFT starts from a learned potential's guess (PET-MAD or PET-OMat) where that lies near the starting structure, and from the starting structure too where the guess goes far. A few collinear magnetic orders are tried wherever a moment survives, and the relaxation keeps the starting symmetry unless such an order lowers it. All this is at 0 K, for perfectly ordered crystals, without zero-point energy, spin–orbit coupling, a Hubbard U or long-range dispersion forces."}, "values": {"volume_Å3_per_atom": 11.63, "density_g_per_cm3": 2.5, "formation_energy_eV_per_atom": -1.979, "cohesive_energy_eV_per_atom": 5.0, "band_gap_eV": 7.89, "least_direct_gap_eV": 8.08, "magnetic_order": "none"}, "structure": {"cell": {"a": 4.494, "c": 6.913}, "sites": [["Be", "2a", 0, 0, 0], ["S", "2c", 0, 0.5, 0.25], ["O", "8g", 0.1371, 0.2665, 0.13]], "relaxed_in": "r²SCAN", "starting_structure": "a measured one from the Crystallography Open Database", "before_relaxation": {"space_group": "I-4", "cell": {"a": 4.49, "c": 6.9}, "sites": [["Be", "2a", 0, 0, 0], ["S", "2c", 0, 0.5, 0.25], ["O", "8g", 0.128, 0.266, 0.12]]}}, "measured": ["Measured at an unlisted temperature: a = 4.490 Å and c = 6.900 Å (Tschermaks Mineralogische und Petrographische Mitteilungen 5, 227, 1955; COD 1528540). The relaxed volume is 0.4% larger. In the measured cell, the relaxed fractional coordinates put every atom within 0.08 Å of its measured place. One Be atom's 4 nearest O in the measured crystal lie at a mean of 1.56 Å, and in the relaxed one the same atoms lie at a mean of 1.62 Å. Either the calculation or the measurement may be at fault, since published coordinates are often much less sure than the cell."], "notes_on_the_results": {"notes": ["Relaxed BeSO₄: space group I-4, 6 atoms in the primitive cell, 11.63 Å³ per atom, 2.50 g/cm³", "Neighbours: Be has 4 O at 1.62 Å [BeO₄ tetrahedron]. S has 4 O at 1.47 Å. O has 1 S at 1.47 Å and 1 Be at 1.62 Å.", "Formation energy: −1.979 eV per atom, from hcp Be (space group P6_3/mmc), orthorhombic S₈ (space group Fddd) and O₂ molecules.", "Cohesive energy: 5.00 eV per atom, from free atoms. The elements' own are Be 3.80, S 2.95, O 2.84. The calculated values leave out spin–orbit coupling, which hardly changes the cohesive energy of this crystal, though the value then rounds to 4.99. That estimate has only the changes in the elements' own cohesive energies.", "Magnetism: no moments survive from a start with parallel spins.", "Band gap (r²SCAN): 7.89 eV, indirect, from the zone-boundary point k = (0.5, 0, 0.5) to Γ. The least direct gap is 8.08 eV, at Γ. Here k is in the reciprocal axes of the conventional cell."]}, "run_times": {"this_calculation": ["r²SCAN single point, 2 runs (6 atoms): 6 s (5×5×5 k-mesh, spin-polarised) and 7 s (576 k-points) on 4 vCPUs (AMD EPYC).", "r²SCAN relaxation (6 atoms, 5×5×5 k-mesh, 6 steps): 8 s on 4 vCPUs (AMD EPYC).", "r²SCAN single point with band energies, 2 runs (6 atoms, 5×5×5 k-mesh): 5 s (bands at 25 k-points) and 7 s (bands at 128 k-points) on 4 vCPUs (AMD EPYC).", "Together these used 2.2 vCPU-minutes."]}}